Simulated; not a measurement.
{"formula": "(NH4)2Mg3(SO4)3(OH)2·2H2O", "space_group": "Cmc2_1", "property": "point defect", "of": {"defect": "H vacancy", "site": ["H", "8b", 0.1677, 0.1528, 0.9777]}, "method": {"name": "r²SCAN+rVV10 supercell at one k-point, searched from several starting structures in PBEsol, corrected for its size, and set against HSE06's band edges", "program": "VASP 6.6.1, with our DFT code for the band edges and the permittivity, and pydefect 0.10.1 for the correction"}, "notes": ["The remaining notes are on the crystal's structure and ground state.", "The gap in r²SCAN+rVV10 is typically 20 to 30% too narrow, by our tests."], "caution": "Some of these results are doubtful; see the notes after them.", "structure": {"cell": {"a": 17.955, "b": 7.447, "c": 9.773}, "sites": [["N", "8b", 0.1943, 0.0357, 0.0023], ["H", "4a", 0, 0.1958, 0.5068], ["H", "4a", 0, 0.473, 0.7565], ["H", "8b", 0.084, 0.1664, 0.7125], ["H", "8b", 0.1631, 0.2575, 0.7113], ["H", "8b", 0.1571, 0.0532, 0.5458], ["H", "8b", 0.219, 0.0207, 0.4177], ["H", "8b", 0.1677, 0.1528, 0.9777], ["H", "8b", 0.2354, 0.059, 0.0731], ["Mg", "4a", 0, 0.1984, 0.26], ["Mg", "8b", 0.085, 0.4602, 0.5432], ["S", "4a", 0, 0.1879, 0.939], ["S", "8b", 0.1725, 0.2994, 0.2694], ["O", "4a", 0, 0.0772, 0.8125], ["O", "4a", 0, 0.0707, 0.0606], ["O", "4a", 0, 0.3074, 0.4555], ["O", "4a", 0, 0.4531, 0.1753], ["O", "8b", 0.0672, 0.3026, 0.9363], ["O", "8b", 0.1136, 0.1605, 0.2592], ["O", "8b", 0.1189, 0.2325, 0.6549], ["O", "8b", 0.1605, 0.4091, 0.3931], ["O", "8b", 0.1711, 0.413, 0.1447], ["O", "8b", 0.2455, 0.209, 0.279]], "relaxed_in": "r²SCAN+rVV10", "starting_structure": "a measured one from the Crystallography Open Database"}, "values": {"stable_charges": null, "transition_levels": null, "formation_energy_with_fermi_level_at_valence_band_top_eV": null, "formation_energy_with_fermi_level_in_mid_gap_eV": null}, "ground_state": {"method": "r²SCAN+rVV10", "program": "our DFT code", "energy_above_hull_meV_per_atom": 0, "magnetic_order": "none"}, "notes_on_the_results": {"notes": ["Charges from +1 to −1 were calculated, in a supercell of 152 atoms whose images lie 9.7 Å apart. There, at one mean-value k-point, away from Γ, VASP relaxed seven defect structures with PBEsol, and then, with r²SCAN+rVV10, the best at each charge that the defect held. A relaxation stops, often at its first step in the second functional, once it is predicted to gain under 4 meV more in the first or 8 meV in the second, and that gain is counted. One that runs out of steps may have up to 50 meV left. The size correction (after Kumagai and Oba) uses a static permittivity of 5.7 to 8.6 by axis. Of two sites it is on the one that is lowest at a charge of −1, by 0.21 eV in PBEsol. Its other charges were started only there, and on another site its levels may differ. Of the eight sites that H has, only three were calculated.", "The band edges are HSE06's, by our DFT code, 7.2 eV apart. Aligned by the mean electrostatic potential, HSE06's valence-band top lies 0.84 eV below r²SCAN+rVV10's, and its conduction-band bottom 0.48 eV above r²SCAN+rVV10's, whose gap is 5.91 eV with the supercell's settings. Unless it is said below, a deep level stays put while those edges move, so its depth changes by that edge's shift.", "The defect's levels aren't settled, since at a charge of 0 a run didn't finish or didn't settle.", "The study goes on without counting those runs of the defect, so none of the numbers below is settled. As the Fermi level rises through the gap, the defect's charge goes from 0 to −1. (0/−1) lies 2.35 eV above the valence-band top and 4.88 eV below the conduction-band bottom. A missing state could only deepen the acceptor level.", "At a charge of −1, its nearest N (at first 1.02 Å away) moves about 0.4 Å inwards. At a charge of 0, with one unpaired electron and 81% of the atoms' spin on one N, its nearest N (at first 1.02 Å away) moves about 0.3 Å outwards.", "Formation energy, not settled: 1.35 eV with the Fermi level in mid-gap (2.61 eV at the valence-band top and −2.27 eV at the conduction-band bottom), with a chemical potential, counted from the element at 0 K, of −0.44 eV for H, in equilibrium with elemental S, solid Mg(OH)₂ from the Materials Project, solid MgSO₄·H₂O from the Materials Project and solid MgSO₄·7H₂O from the Materials Project. By these energies the crystal can't form from H₂, N₂ and O₂ at 1000 K and 1 bar (−0.71 eV for H, −1.03 eV for N and −1.10 eV for O), so the growth that needs the least of those gases is taken, whether or not it is the best. Where the energy is below zero, the defect would form until it had moved the Fermi level.", "At a charge of 0 the defect can capture an electron from the conduction-band bottom, which frees 4.88 eV. Its luminescence isn't settled, since its levels aren't, so these numbers are only for information. The atoms then move, by 5.0 amu^½ Å in mass-weighted distance, and give 1.64 eV to phonons, so the emission peaks at 3.24 eV. Of that relaxation, 0.44 eV is the correction for the cell's size, mostly for the ions' polarisation beyond it. The motion and its forces are only those within the cell. By the forces that set off that motion, the phonons' mean energy is 124 meV, and so the Huang–Rhys factor is 13. That makes the band 1.06 eV wide at half its height in the cold, and 1.07 eV at 300 K. The two states' parabolas cross 1.6 eV up, which is the classical barrier to capture without light. Any error in HSE06's gap passes into these energies.", "At a charge of 0 at least one starting structure didn't settle, or rearranged the whole cell, and is left out. It didn't settle on every site, so a lower one may have been missed."], "on_the_method": {"known_error": "This sort of defect wasn't checked systematically, but donors' levels deeper than 0.1 eV were 0.4 eV from measured ones on average, and anion vacancies' 0.6 eV; formation energies were 0.5 eV off for Schottky and Frenkel pairs, nearly all in halides, and a like calculation of neutral oxygen vacancies was 0.8 eV off."}}, "run_times": {"this_property": ["Our DFT code, r²SCAN single point, 2 runs (76 atoms): 16 s (3×3×3 k-mesh) and 31 s (72 k-points) on 16 vCPUs (AMD EPYC).", "Our DFT code, r²SCAN single point with band energies, 4 runs (76 atoms): from 21 s (3×3×3 k-mesh, bands at 10 k-points) to 41 s (3×3×3 k-mesh, bands at 34 k-points) on 16 vCPUs, summing to 2.0 min.", "Our DFT code, HSE06 single point with band energies (76 atoms, 12 k-points, bands at 1 k-point): 2.6 min on 32 vCPUs (Intel Xeon).", "Our DFT code, r²SCAN DFPT Γ-point phonons, permittivity and Born charges with their ground state (76 atoms, 3×3×3 k-mesh, further k-points of its own for the field's response): 18 min on 16 vCPUs (Intel Xeon).", "pydefect, finite-size charge corrections, 7 runs: 2 to 3 s each on 4 vCPUs, summing to 17 s.", "Its runs, timed or not, include those on the perfect crystal, and any on an element, but not those behind its hull of competing phases."]}}